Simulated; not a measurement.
{"formula": "Hf2Ni9Cu", "space_group": "P4/mmm", "property": "magnetic ground state among collinear orders", "method": {"name": "r²SCAN", "program": "dft", "known_error": "On metals of V to Ni other than oxides and halides in our tests, it told rightly whether a magnet has a net moment or is an antiferromagnet in 82 of 96, made strong magnets' net moments 14% too large on average, and gave moments to 13 of 22 that have no magnetic order. Its competing phases and elements may have used any of our builds. Put on one zero, their energies agreed within 0.13 meV per atom in nine of ten, but about one magnetic run in fifty ended in another state."}, "notes": ["The moments are spins alone, and a site's is that within a sphere whose radius is about 0.4 of its atom's shortest bond.", "A label such as Ni1 counts that element's sites, in the structure's order.", "The values with spin–orbit coupling rest on a further run, with no atom moved and the spins started along c. All the others leave it out.", "Moments that are too large can reverse the polarisation's sign, as they do in iron.", "In our tests r²SCAN made most magnetic metals' net moments too large, a few by over half. A weak moment can be several times too large, and even a large one may not be real."], "caution": "Some of these results are doubtful; see the notes after them.", "values": {"magnetic_order": "ferromagnetic", "kind_of_order_is_decided_in_this_method": true, "net_moment_μB_per_formula_unit": 1.84, "magnetisation_T": 0.15, "site_moments_μB": {"Hf": -0.03, "Ni1": 0.74, "Ni4": 0.33, "Cu": 0.06}, "spin_polarisation_at_fermi_level_percent": -52, "with_spin_orbit": {"sizes_of_spin_moments_μB": {"Ni": {"from": 0.0, "to": 0.75}}, "net_spin_moment_μB_per_formula_unit": 1.95}, "without_it_on_the_same_k_points": {"sizes_of_spin_moments_μB": {"Ni": {"from": 0.0, "to": 0.75}}, "net_spin_moment_μB_per_formula_unit": 1.95}, "list_of_orders": [{"order": "parallel spins", "energy_meV_per_magnetic_atom": 0}, {"order": "spins opposed in none of the Ni1–Ni1 pairs at 3.66 Å and all of the Ni4–Ni4 pairs at 7.44 Å", "energy_meV_per_magnetic_atom": 5.2}, {"order": "spins opposed in all of the Ni1–Ni1 pairs at 3.66 Å (0.3 μB on only 1/5 of the Ni)", "energy_meV_per_magnetic_atom": 131}]}, "structure": {"cell": {"a": 3.659, "c": 10.744}, "sites": [["Hf", "2g", 0, 0, 0.3247], ["Ni", "1c", 0.5, 0.5, 0], ["Ni", "2e", 0, 0.5, 0.5], ["Ni", "2h", 0.5, 0.5, 0.329], ["Ni", "4i", 0, 0.5, 0.1538], ["Cu", "1a", 0, 0, 0]], "relaxed_in": "r²SCAN", "starting_structure": "a calculated one from the Alexandria database"}, "ground_state": {"method": "r²SCAN", "program": "dft", "energy_above_hull_meV_per_atom": 58}, "notes_on_the_results": {"notes": ["By their coarse meshes of k-points, the list's energies can be several meV off.", "The polarisation is averaged over about 0.1 eV, and is negative since it favours the minority spin.", "This is the lowest state found from 16 collinear starts. The list's distances and energies, per magnetic atom, are from rougher runs with fewer k-points, on the structure relaxed from parallel spins. With the full k-points, and relaxed only where that promised a gain, the best other state lies 6.4 meV per magnetic atom higher. The list leaves out further states, from +131 up. The atoms that count as magnetic here are 1/9 of the Ni."]}}